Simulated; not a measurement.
{"formula": "CrRh2Ir", "space_group": "Amm2", "property": "plasma frequency and Fermi velocity", "method": {"name": "r²SCAN", "program": "The DFT code and BoltzTraP2 26.3.1", "known_error": "In our tests on 28 metals, its plasma frequencies missed the measured ones by 13% in the median and were mostly too high, most of all in the magnets Fe and FeSn, at 1.7 and 2.6 times the measured."}, "notes": ["BoltzTraP2 interpolated the bands from 264 irreducible k-points. The sums over the Fermi surface are at 300 K, without spin–orbit coupling. The plasma frequency is Drude's, unscreened. All electrons are taken to have one mean free path λ, which isn't calculated. Correlations that make electrons heavier are left out.", "These are the figures of the magnetic order that is given, and can change much with that order.", "The remaining notes are on the crystal's structure and ground state.", "r²SCAN puts the magnetic metals Cr, Fe and Co too low in energy beside many of their compounds, so one that has been made can seem unstable, most of all where that element is among its competing phases.", "r²SCAN can give a metal moments that are too large, or that the real one lacks, and can choose the wrong order."], "caution": "The crystal's structure or ground state is in some doubt; see the notes after the results.", "values": {"plasma_frequency_eV": 4.12, "rms_fermi_velocity_1e5_m_per_s": 3.07, "resistivity_times_mean_free_path_1e-16_ohm_m2": 9.47, "lowest_plasma_frequency_eV": 3.17, "highest_plasma_frequency_eV": 4.53, "resistivity_times_mean_free_path_along_best_axis_1e-16_ohm_m2": 8.05, "resistivity_times_mean_free_path_along_worst_axis_1e-16_ohm_m2": 14.6}, "structure": {"cell": {"a": 4.301, "b": 5.407, "c": 9.337}, "sites": [["Cr", "2a", 0, 0, 0], ["Cr", "2b", 0.5, 0, 0.3325], ["Rh", "2a", 0, 0, 0.4978], ["Rh", "2b", 0.5, 0, 0.8339], ["Rh", "4d", 0, 0.248, 0.2506], ["Ir", "4e", 0.5, 0.2478, 0.0819]], "relaxed_in": "r²SCAN", "starting_structure": "a calculated one from the Open Quantum Materials Database"}, "ground_state": {"method": "r²SCAN", "program": "dft", "energy_above_hull_meV_per_atom": 27, "magnetic_order": "antiferromagnetic"}, "notes_on_the_results": {"notes": ["The plasma frequency is 4.53 eV along c, 4.51 along b and 3.17 along a, with a root mean square of 4.12. On their own k-mesh, these sums have 0.94 states per eV and atom at the Fermi level.", "The resistivity times λ is 8.05 × 10⁻¹⁶ Ω m² along c, 8.05 along b and 14.6 along a, with a harmonic mean of 9.47.", "The remaining notes are on the crystal's structure and ground state.", "In its magnetic order, a distortion shifts atoms by up to 0.02 Å, which is averaged out in the structure that is given."]}, "run_times": {"this_property": ["r²SCAN single point with band energies, 3 runs (16 atoms, 432 k-points, spin-polarised): from 2.0 min (bands at 107 k-points) to 2.7 min (bands at 264 k-points) on 16 vCPUs, summing to 6.8 min.", "BoltzTraP2, band interpolation and Boltzmann transport, 2 runs (16 atoms): 7 s (38 bands, 107 irreducible k-points) and 8 s (40 bands, 264 irreducible k-points) on 4 vCPUs (AMD EPYC).", "Together these used 1.8 vCPU-hours."]}}